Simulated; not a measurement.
{"formula": "RhSbS3", "space_group": "Pnma", "property": "point defect", "of": {"defect": "Rh on Sb's site"}, "method": {"name": "HSE06 supercell at one k-point, with the atoms held where r²SCAN left them after a search in PBEsol, and corrected for its size", "program": "VASP 6.6.1, with our DFT code for the band gap and the permittivities, our DFT code for the step to the valence-band top, and pydefect 0.10.1 for the correction", "known_error": "This sort of defect wasn't checked systematically, but donors' levels deeper than 0.1 eV were 0.3 eV from measured ones on average, and anion vacancies' 0.5 eV. Any check of this hybrid's levels against measurement, here or in the notes, used r²SCAN's step from the supercell's highest filled level to the valence-band top. None was repeated with the hybrid's own step, which is used here. That step is calculated in our DFT code, and is taken to be the same in VASP."}, "notes": ["Charges from +2 to −2 were calculated, in a supercell of 60 atoms whose images lie 9.5 Å apart. There, at one mean-value k-point, away from Γ, VASP relaxed 19 defect structures with PBEsol, and then, with r²SCAN, the best at each charge that the defect held. A relaxation stops, often at its first step in the second functional, once it is predicted to gain under 4 meV more in the first or 8 meV in the second, and that gain is counted. One that runs out of steps may have up to 50 meV left. The size correction (after Kumagai and Oba) uses a static permittivity of 17 to 46 by axis.", "Each charge's spin was chosen at a k-point that splits degenerate levels, and in PBEsol unless another came close there, so a higher one may be the true one. An electron that might trap itself beside it wasn't sought. Only the nearest neighbours are listed, so longer bonds may be left out."], "caution": "Some of these results are doubtful; see the notes after them.", "structure": {"cell": {"a": 8.754, "b": 3.666, "c": 12.498}, "sites": [["Rh", "4c", 0.1637, 0.25, 0.048], ["Sb", "4c", 0.0108, 0.25, 0.6697], ["S", "4c", 0.1745, 0.25, 0.4948], ["S", "4c", 0.2989, 0.25, 0.2109], ["S", "4c", 0.4952, 0.25, 0.6014]], "relaxed_in": "r²SCAN", "starting_structure": "a calculated one from the Alexandria database"}, "values": {"host_band_gap_eV": 1.24, "stable_charges": [0, -1, -2], "transition_levels": [{"charges": "0/-1", "above_valence_band_eV": 0.42, "below_conduction_band_eV": 0.83}, {"charges": "-1/-2", "above_valence_band_eV": 1.02, "below_conduction_band_eV": 0.22}]}, "ground_state": {"method": "r²SCAN", "program": "our DFT code", "energy_above_hull_meV_per_atom": 12, "magnetic_order": "none"}, "notes_on_the_results": {"notes": ["VASP then ran HSE06 on three of the defect's structures and on the perfect cell, with the atoms held. Those are the states that were stable in r²SCAN or might become so, with any other spin that lay lowest in PBEsol but that neither of the two could hold, and the hybrid hasn't tested any other charge. The valence-band top is the perfect cell's highest level, moved by HSE06's own step from its k-point to the true top, and the gap of 1.2 eV is HSE06's by our DFT code. These values leave out spin–orbit coupling, which hardly changes the ground state's gap. The step from the perfect cell's highest filled level to the valence-band top is 0.38 eV, by two HSE06 runs in our DFT code on r²SCAN's structures: the perfect supercell at its one k-point, and the crystal's own cell on a k-mesh. Having only one k-point shifts that level, usually downwards through the exact exchange, and counting the step from it cancels that error.", "As the Fermi level rises through the gap, the defect's charge goes from 0 to −1, then −2. (0/−1) lies 0.42 eV above the valence-band top and 0.83 eV below the conduction-band bottom. (−1/−2) lies 1.02 eV above the valence-band top and 0.22 eV below the conduction-band bottom. No positive state was found to be stable in the gap.", "Counting from the valence-band top, the study from r²SCAN's energies, in the same gap, has (0/−1) at 0.59 eV; (−1/−2) at 0.97 eV.", "At a charge of 0, it has 5 S at 2.25 to 2.53 Å, where Sb had 4 S at 2.53 to 2.86 Å (of which 1 S is now 3.59 Å away), and lies 0.7 Å off the site. At a charge of −1, with one unpaired electron and 76% of the atoms' spin on one Rh, it has 4 S at 2.27 to 2.41 Å, where Sb had 4 S at 2.53 to 2.86 Å, and lies 0.7 Å off the site. At a charge of −2, it has 4 S at 2.25 to 2.41 Å, where Sb had 4 S at 2.53 to 2.86 Å, and lies 0.9 Å off the site.", "Where Rh has a partly filled d or f shell, its levels are less sure, since its structures and spins come from semilocal functionals, and a hybrid too can misplace such a shell. That near the conduction-band bottom, and at so high a charge, (−1/−2) may not lie in the gap at all, given the error of the correction for the cell's size.", "The remaining notes are on the crystal's structure and ground state.", "Without spin–orbit coupling, a narrow gap in r²SCAN of a compound of Sb, Te, Hg or Tl can be too wide as well as too narrow."]}, "run_times": {"this_property": ["Our DFT code, r²SCAN single point (20 atoms, 30 k-points): 11 s on 4 vCPUs (Intel Xeon).", "Our DFT code, HSE06 single point with band energies (20 atoms, 48 k-points, bands at 6 k-points): 90 s on 32 vCPUs (AMD EPYC).", "Our DFT code, HSE06 single point (20 atoms, 48 k-points): 70 s on 32 vCPUs (AMD EPYC).", "Our DFT code, r²SCAN single point with band energies (20 atoms, 48 k-points, bands at 4 k-points): 37 s on 4 vCPUs (Intel Xeon).", "Our DFT code, r²SCAN DFPT Γ-point phonons, permittivity and Born charges with their ground state (20 atoms, 60 k-points, further k-points of its own for the field's response): 1.9 min on 16 vCPUs (AMD EPYC).", "pydefect, finite-size charge corrections, 20 runs: 2 to 3 s each on 4 vCPUs, summing to 43 s.", "Our DFT code, HSE06 single point of the perfect supercell for the step to the valence-band top (60 atoms, 1 k-point): 20 s on 16 vCPUs (Intel Xeon).", "Our DFT code, HSE06 single point with band edges for the step to the valence-band top (20 atoms, 42 k-points): 36 s on 16 vCPUs (Intel Xeon).", "Its runs, timed or not, include those on the perfect crystal, and the semilocal search for the defect's structures."]}}